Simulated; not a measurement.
{"series": "Binding of L, with a charge of −1, to give Cd(II) with 2 × L, at a net charge of 0", "what_changes": "the ligand L", "about": "These values are gathered from the members' own records, and the series may have further members that aren't given here. A pair of members is compared in the methods that have both. The methods disagree on it if two put it in opposite orders, each by more than any stated margin, and it's otherwise too close to tell if one is within that margin. Signs are counted likewise. A percentage is null where the mean size is within the margin. Agreement between methods doesn't show that they're right.", "quantities": [{"quantity": "log₁₀ K of binding, with 12 outer waters", "methods_and_checks": ["Single points in def2-TZVPD and SMD water, with any CCSD(T) in a local approximation (DLPNO) and near its basis limit, on B3LYP-D4's structures and vibrations of the lowest forms that a learned potential proposed, at 25 °C. Any CCSD(T) has ωB97M-V's outer waters. All methods share their arrangements, which scatter by about 6 kJ/mol a solute, so small differences between members may be chance. Against 553 binding constants that were measured, or follow from measured constants, ωB97M-V's values with 12 outer waters were 2.5 powers of ten off on average (50% of their mean size), with a mean error of +1.8. The other methods' average misses were: PBE0-D3(BJ) 3.3, r²SCAN-D4 2.9, CCSD(T) 2.5 (on 131). Between like-charged cases that differ only in the ion or the ligand, the 2741 changes were off by 67% of their measured mean size, and 92% of the 1754 of a power of ten or more had the right sign. Within one oxidation state, the 2708 changes were off by 67% of their measured mean size, and 92% of the 1736 of a power of ten or more had the right sign. The check of ωB97M-V, whose marks were 2 powers of ten, 50% and 85%, was missed."]}, {"quantity": "log₁₀ K of binding, with no outer waters", "methods_and_checks": ["Single points in def2-TZVPD and SMD water, with any CCSD(T) in a local approximation (DLPNO) and near its basis limit, on B3LYP-D4's structures and vibrations of the lowest forms that a learned potential proposed, at 25 °C. Each species' form was chosen by ωB97M-V, allowing for outer waters, and so needn't be its lowest without them, or in another method. Against 553 binding constants that were measured, or follow from measured constants, ωB97M-V's values with no outer waters were 9.3 powers of ten off on average (185% of their mean size), with a mean error of +9.3. Between like-charged cases that differ only in the ion or the ligand, the 2741 changes were off by 121% of their measured mean size, and 93% of the 1754 of a power of ten or more had the right sign. Within one oxidation state, the 2708 changes were off by 120% of their measured mean size, and 93% of the 1736 of a power of ten or more had the right sign. The check of ωB97M-V, whose marks were 2 powers of ten, 50% and 85%, was missed."]}, {"quantity": "the product's shortest bond from the centre to that ligand, in Å", "methods_and_checks": ["B3LYP-D4 in C-PCM water, with no outer waters. Each species' form was chosen by ωB97M-V, allowing for outer waters, and so needn't be its lowest without them, or in another method."], "members": [{"member": "5-aminotetrazolate, as CH₂N₅⁻", "note": "In [Cd(CH₂N₅)₂(H₂O)₄].", "B3LYP-D4": 2.238}, {"member": "acetate, as C₂H₃O₂⁻", "note": "In [Cd(C₂H₃O₂)₂(H₂O)₃].", "B3LYP-D4": 2.25}, {"member": "chloride, as Cl⁻", "note": "In [CdCl₂(H₂O)₄].", "B3LYP-D4": 2.508}, {"member": "fluoride, as F⁻", "note": "In [CdF₂(H₂O)₄].", "B3LYP-D4": 2.138}, {"member": "glycinate, as C₂H₄NO₂⁻", "note": "In [Cd(C₂H₄NO₂)₂(H₂O)₂].", "B3LYP-D4": 2.306}, {"member": "nitrate, as NO₃⁻", "note": "In [Cd(NO₃)₂(H₂O)₄].", "B3LYP-D4": 2.443}, {"member": "peroxide, as HO₂⁻", "note": "In [Cd(HO₂)₂(H₂O)₄].", "B3LYP-D4": 2.199}, {"member": "phosphate, as H₂PO₄⁻", "note": "In [Cd(H₂PO₄)₂(H₂O)₄].", "B3LYP-D4": 2.293}, {"member": "silicate, as H₃SiO₄⁻", "note": "In [Cd(H₃SiO₄)₂(H₂O)₄].", "B3LYP-D4": 2.21}]}]}